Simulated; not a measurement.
{"formula": "CaPtAg", "space_group": "Cmcm", "property": "electric field gradients and quadrupole couplings", "method": {"name": "r²SCAN", "program": "dft", "known_error": "These runs use's own PAW data, which differ from the ground state's."}, "notes": ["The gradients are for atoms at rest. Vzz is the tensor's principal value of largest size. A coupling is the size of eQVzz/h, for the isotope's tabulated quadrupole moment Q (Stone, IAEA, INDC(NDS)-0833, 2021).", "Spin–orbit coupling is left out, which can move the gradients at and beside Pt. In our tests it moved some heavy elements' by next to nothing, and Bi's in Bi₂Se₃ by over half.", "We haven't compared a gradient at Pt with measurement, so the known error doesn't cover it."], "caution": "Some of these results are doubtful; see the notes after them.", "values": {"sites": {"Ca": {"Vzz_1e21_V_per_m2": -1.83, "asymmetry": 0.87, "isotope": "43Ca", "quadrupole_coupling_size_MHz": 1.81, "highest_NQR_line_MHz": 0.356}, "Pt": {"Vzz_1e21_V_per_m2": -18.1, "asymmetry": 0.93, "Vzz_axis": "along a"}, "Ag": {"Vzz_1e21_V_per_m2": 12.4, "asymmetry": 0.03}}}, "structure": {"cell": {"a": 4.474, "b": 9.958, "c": 5.59}, "sites": [["Ca", "4c", 0, 0.2968, 0.25], ["Pt", "4c", 0, 0.5906, 0.25], ["Ag", "4a", 0, 0, 0]], "relaxed_in": "r²SCAN", "starting_structure": "a calculated one from the Alexandria database"}, "ground_state": {"method": "r²SCAN", "program": "dft", "energy_above_hull_meV_per_atom": 64, "magnetic_order": "none"}, "notes_on_the_results": {"notes": ["By Löwdin's projections in the DFT code, Pt's d orbitals hold 9.29 electrons, and dxy + dx²−y² − (dxz + dyz)/2 − dz² is +0.04, with z along the axis of Vzz. These counts move charge from anions to cations, so they compare only between sites with like neighbours, and to about 0.03 electron. A positive imbalance makes Vzz more positive, but uneven p orbitals, which aren't counted, often outweigh it.", "The gradient at Pt is what is left of large parts that cancel.", "At Ca and Ag, a coarser mesh of k-points may change the gradient by up to a quarter, or by 0.04 × 10²¹ V/m² where it is small.", "Where the asymmetry is near 1, Vzz's sign and axis say little."]}, "run_times": {"this_property": ["r²SCAN single point with electric field gradients (6 atoms, 3,456 k-points): 2.8 min on 4 vCPUs (Intel Xeon).", "r²SCAN single point with electric field gradients on a coarser k-mesh as a check (6 atoms, 1,620 k-points): 28 s on 4 vCPUs (Intel Xeon).", "r²SCAN single point (6 atoms, 756 k-points): 45 s on 4 vCPUs (Intel Xeon).", "Together these used 16 vCPU-minutes."]}}